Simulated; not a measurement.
{"formula": "Rb2NpCl6", "space_group": "Fm-3m", "property": "band gap", "method": {"name": "HSE06, without phonons or spin–orbit coupling", "program": "dft", "known_error": "We have no test on such magnets, and in our tests on four magnetic dioxides of actinides HSE06 missed the measured gap by 0.3 eV on average."}, "notes": ["Spin–orbit coupling, which is left out, splits a partly filled f shell, and may change this gap markedly.", "The remaining notes are on the crystal's structure and ground state.", "A partly filled 5f shell has several states in r²SCAN, and a calculation can end in one that is up to 0.1 eV per atom above the lowest, with another gap and another ranking of the magnetic orders.", "The ground state's moments on neptunium are the spins alone, without the orbital moments that spin–orbit coupling brings. The real moments on neptunium, and their order, may be quite different, or they may vanish.", "r²SCAN puts the filled 5f levels of neptunium too high and the empty ones too low, so the real gap may be much wider than r²SCAN's, as it was by 1.5 to 2 eV in our tests of three dioxides.", "r²SCAN+rVV10 can choose the wrong magnetic order, or give one to a crystal that really has none."], "caution": "Some of these results are doubtful; see the notes after them.", "structure": {"cell": {"a": 10.274}, "sites": [["Rb", "8c", 0.25, 0.25, 0.25], ["Np", "4a", 0, 0, 0], ["Cl", "24e", 0.2525, 0, 0]], "relaxed_in": "r²SCAN+rVV10", "starting_structure": "a calculated one, made by putting other elements into a structure from the Materials Project or the Crystallography Open Database and relaxing it with the learned potential PET-OMat"}, "values": {"band_gap_eV": 3.59, "gap_type": "direct", "valence_top_at": "L", "conduction_bottom_at": "L", "least_direct_gap_eV": 3.59, "band_gap_with_spin_orbit_eV": null}, "ground_state": {"method": "r²SCAN+rVV10", "program": "dft", "energy_above_hull_meV_per_atom": 6, "band_gap_eV": 1.75, "band_gap_with_spin_orbit_eV": 1.64, "magnetic_order": "ferromagnetic", "kind_of_order_is_decided_in_this_method": false}, "notes_on_the_results": {"notes": ["Both edges belong to the majority spin.", "HSE06's state is the lower of two that were found with the d or f orbitals filled differently, by 165 meV per atom.", "HSE06 with spin–orbit coupling isn't set up here for magnets. The change that the coupling makes in r²SCAN+rVV10 would leave a gap of 3.47 eV, but what it does to this partly filled shell there needn't hold in HSE06.", "The remaining notes are on the crystal's structure and ground state.", "The crystal lies 6 meV per atom above another structure of this formula, one built by analogy with a form of Rb₂PuCl₆, in space group P6_3mc.", "The magnetic order is undecided, since the lowest states are too close to rank with confidence. The spins lie 7.3 Å or more apart and hardly couple, so they would be paramagnetic at all but the lowest temperatures.", "The gap depends on the order: in r²SCAN+rVV10 and on the same k-points, another state, with opposed spins and no net moment, has a gap that is 0.12 eV wider."]}, "run_times": {"this_property": ["HSE06 single point with band energies, 2 runs (9 atoms, 3×3×3 k-mesh, bands at 3 k-points, spin-polarised): 32 to 53 s each on 16 vCPUs.", "PBEsol+U single point, 3 runs (9 atoms, 2×2×2 k-mesh, spin-polarised): 7 to 12 s each on 4 vCPUs (Intel Xeon), summing to 29 s.", "PBEsol+U search for the lowest filling of the orbitals (9 atoms, 2×2×2 k-mesh, spin-polarised, light settings): 49 s on 4 vCPUs (Intel Xeon).", "Together these used 28 vCPU-minutes."]}}